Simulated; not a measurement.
{"title": "A matched pair for the selective deposition of Mo: MoO₂Cl₂, with aniline as the inhibitor, on TiN(100) and on HfO₂", "precursor": "MoO₂Cl₂ [dichlorodioxomolybdenum]", "inhibitor": "aniline", "co-reactant": "H₂ [hydrogen]", "series": ["Selective deposition: MoO₂Cl₂ [dichlorodioxomolybdenum], after aniline, on two surfaces. The first is each member in turn, and the second is amorphous HfO₂ with 6.7 OH per nm²", "Selective deposition: each precursor, after aniline, on two surfaces. The first is bare TiN(100), and the second is amorphous HfO₂ with 6.7 OH per nm²", "Selective deposition: MoO₂Cl₂ [dichlorodioxomolybdenum], after each inhibitor, on two surfaces. The first is bare TiN(100), and the second is amorphous HfO₂ with 6.7 OH per nm²"], "method": "Plane-wave PAW DFT, on periodic slabs. Learned potentials quenched any glass and proposed the poses and paths, and r²SCAN+rVV10 refined the lowest, so it gives the structures, bond lengths and charges. The other functionals' energies are single points on those structures, with hybrids only where the slab has a gap. A lower pose or path may exist, and only a few sorts of first reaction were searched. On a layer those were up to three sorts at what is left of the surface, and one attack on the inhibitor.", "known_errors": "Such calculations failed our test of whether they predict a measured selectivity. A kinetic rule, which we fixed beforehand, turned their energies into a call of growth on one surface, on the other, or with no selectivity. It was right for 22 of 50 published cases (44%), where always saying “no selectivity” is right for 25. Of the 25 selective cases it got 6 and had 3 backwards, and it called 9 of the other 25 selective. Where all the functionals agreed it was right for 19 of 38. On 24 further cases it got 11, as does that same guess. This tests the slabs, the energies and that rule together, and says nothing of any one energy's accuracy. The simpler comparisons of rates that are given here weren't tested themselves, and neither they nor the methods' agreement should be read as a forecast of whether or where a film grows. Each surface is one small, ideal patch, which is taken to stay as it is. A rate is that of the most reactive site that was found, however scarce, so a face with few such sites can seem as reactive as one with many. Steps, grain boundaries, dirt, later reactions, the precursor's decomposition in the gas and the growth of nuclei are left out, so a ratio of first steps' rates isn't a film's selectivity. This method's transition states missed our check against measurements: r²SCAN+rVV10 put 18 of 19, mostly of small molecules on silicon and metals, lower against the gas than experiments do, and was off by 0.38 eV on average (76% of their mean size, or 3.7 decades in a rate at 250 °C), and rev-vdW-DF2 by 0.30 eV (59%). A second check judged r²SCAN+rVV10's mean errors by pass marks that we fixed beforehand. Its measurements are mostly of small molecules, and its desorptions mostly of weakly bound ones, near 200 K. The 55 free-energy barriers to desorption from metals were 22% off, mostly too high, which passes, but is no better than guessing one value for all (rev-vdW-DF2 was 30% off, mostly too low, and misses). Without Au and Ag r²SCAN+rVV10's error is 32%, which would miss. The 31 on bare oxides and graphite were 18% off, which passes (rev-vdW-DF2 was 29% off, and misses). The 20 prefactors of desorption were 1.5 decades off, mostly too high, which only just passes, but is no better than guessing one value for all. The 16 free-energy barriers to a first reaction on metals were 26% off, mostly too low, which misses (rev-vdW-DF2 was 26% off, mostly too low, and misses). The 14 free-energy barriers to a layer's decomposition on metals were 51% off, mostly too high, which misses, and is no better than guessing one value for all (rev-vdW-DF2 was 50% off, and misses). The worst was four times too high, in a perfect layer that left its fragments no free site, and 3 more layers gave no value. The 10 chances that a precursor reacts at a collision were 4.2 decades off, too high in 8, which misses, and is no better than guessing one value for all (rev-vdW-DF2 was 4.0 decades off, too high in 8, and misses). About half of those references are our estimates from the dose that saturates a face, whereas the calculation is for its best site. The 12 chances that H₂ or CH₄ reacts at a collision with a metal were 1.6 decades off, too high in 12, which passes (rev-vdW-DF2 was 1.0 decades off, too high in 10, and passes). The 43 full layers' densities were 27% off, which misses. On metals the outcome was right for 42 of 43 molecules that react on heating, and 18 of 27 that leave whole, which misses. Another 5 of its slowest cases hadn't ended. No rate was checked for a precursor of Mo, Ru or Hf, on a native oxide, or for any precursor on a layer. ", "definitions": "Energies are electronic ones, in eV, with no zero-point term. A binding energy, a top and a reaction energy count from the surface and the molecule apart, and are negative where they lie lower. A reaction's top is its highest saddle, or what stands in for one, and its products may lie higher still. Its barrier is that top above the whole molecule's bound state, as it's given. No barrier was searched between that state and the gas or a path's start, so the desorption barrier is taken as the binding's size. A reaction's values are those of the site where its path was followed, and its product may lie lower at another. A table of the fastest reaction's rates takes each method's own fastest at each temperature. But on a layer each reaction's way in from the gas was followed too, and gives the top where it's the harder step. A layer's loss counts from the intact layer, with any co-reactant apart. It's that of one of the better-held molecules, so a weaker one may go sooner, and the last ones later. A method that has no value for it is given r²SCAN+rVV10's in the fates. Those and the uptakes are a freshly dosed layer's, before any co-reactant. A star marks what is bound to the surface, and ·H a molecule or ligand that has taken up a hydrogen.", "rates": {"about": "Rates are by transition-state theory, from each named method's energies on r²SCAN+rVV10's structures, with a value for each temperature. The spread is the range of the methods' logarithms. rev-vdW-DF2 and optB88-vdW are close kin, so their agreement shows little. Gases are ideal, with their translation, rigid rotation, symmetry number and spin. Calculated vibrations are r²SCAN+rVV10's harmonic ones, of the whole molecule and of the surface's light atoms that it engages. A small imaginary one counts as real, and any under 50 cm⁻¹ is raised to that. Vibrations from the clean face are r²SCAN+rVV10's harmonic ones for the same sort of state without the inhibitor, so they leave out any entropy that crowding takes. Estimated vibrations come from a rule of ours, which turns a gas's rigid motions into soft vibrations and is fitted to calculated ones, so their prefactors are only typical ones. On 919 calculated states, most of them outside that fit, it misses the free energy's thermal part by 12% on average (about 13-fold in a rate at 280 °C), and by far more with bulky ligands, so it's shifted to match a like calculated state where there is one. Every site is taken to cover 0.2 nm², to match the calculated one, to ignore its neighbours and to trap each molecule that strikes it while it's empty. Desorption follows from that by detailed balance. “At once” marks a constant over kT/h, about 10¹³ s⁻¹, where this theory fails and no spread is given. A reaction's rate is how fast an unreacted site is converted for good, if that were its only reaction. A product can fall back until its by-product leaves, or until a further step uses it up, which is assumed to take a second. Only the time that a site spends unreacted is counted, so a rate can exceed that step's. A layer's group that leaves as a molecule counts as lost only once it's in the gas. An H atom that splits off an arriving molecule on a metal is assumed not to return. The rate includes the wait for a molecule, so it can't exceed the collisions, and methods that all reach that limit may still differ on the barrier. Tunnelling, other conformers and a weakly bound molecule's free gliding are left out, so the spread isn't the whole error. These are single steps on an ideal face, and not rates of growth.", "celsius": [250, 400, 550], "pressures_Pa": {"precursor": 10, "inhibitor": 100, "co-reactant": 100}}, "surfaces": {"TiN(100)": {"is": "bare TiN(100)", "work_function_eV": {"r²SCAN+rVV10": 2.79}}, "HfO₂": {"is": "amorphous HfO₂ with 6.7 OH per nm²", "note": "This is one patch of 1.2 nm² of one glass, whose sites differ from each other and from other patches'.", "slab's_band_edges_from_the_vacuum_eV": {"r²SCAN+rVV10": {"highest_filled": -5.69, "lowest_empty": -1.4}, "HSE06-D3(BJ)": {"highest_filled": -6.39, "lowest_empty": -1.07}}}}, "precursor_on_the_clean_surfaces": {"TiN(100)": {"cell": "1.16 nm², 104 atoms before the gas, 3×3 k-points and 540 eV", "whole_molecule": {"held_by": "2 bonds between its O and the face's Ti, 1 bond between its Mo and the face's N and 2 bonds between its Cl and the face's Ti", "shortest_distances_Å": {"its O to the face's Ti": 1.91, "its Mo to the face's N": 2.03, "its Cl to the face's Ti": 2.45}, "its_most_stretched_bond": "Mo–Cl, by 13%", "bader_charge_of_the_bound_molecule_e": -1.6, "binding_energy_eV": {"r²SCAN+rVV10": -4.87, "rev-vdW-DF2": -4.16, "optB88-vdW": -4.36, "spread": "0.71 eV (15%)"}, "vibrations": "calculated", "desorption": {"log10_prefactor_per_second_at_400_C": 18.5, "log10_rate_constant_per_second": {"r²SCAN+rVV10": [-27.1, -16.9, -10.5], "rev-vdW-DF2": [-20.3, -11.6, -6.1], "optB88-vdW": [-22.2, -13.1, -7.4], "spread": [6.8, 5.3]}}}, "fastest_reaction_by_r²SCAN+rVV10_at_400_C": {"equation": "MoO₂Cl₂ → MoO₂Cl* + Cl*", "doubts": ["Some of these results are doubtful; see the notes after them."], "sort": "scission of its Mo–Cl bond", "lengths_at_its_top_Å": {"Mo–Cl, parting": 4.0}, "bader_charge_of_the_gas's_atoms_at_its_end_e": -1.69, "reaction_energy_eV": {"r²SCAN+rVV10": -4.26, "rev-vdW-DF2": -3.53, "optB88-vdW": -3.77, "spread": "0.73 eV (17%)"}, "vibrations": "calculated", "log10_prefactor_per_second_at_400_C": 12.6, "notes_on_the_results": {"doubts": ["By r²SCAN+rVV10 at 400 °C its product mostly falls back, so its rate rests on the assumed further step, and would be higher if that is quicker."]}}}, "HfO₂": {"cell": "1.19 nm², 105 atoms before the gas, 1×1 k-points and 540 eV", "doubts": ["Some of these results are doubtful; see the notes after them."], "whole_molecule": {"held_by": "2 bonds between its Mo and the face's O, 1 bond between its O and the face's Hf, 1 hydrogen bond between its Cl and the face's H and 1 hydrogen bond between its O and the face's H", "shortest_distances_Å": {"its Mo to the face's O": 2.07, "its O to the face's Hf": 2.21, "its Cl to the face's H": 2.14}, "its_most_stretched_bond": "Mo–Cl, by 9%", "bader_charge_of_the_bound_molecule_e": -0.22, "binding_energy_eV": {"r²SCAN+rVV10": -1.92, "rev-vdW-DF2": -1.5, "optB88-vdW": -1.7, "HSE06-D3(BJ)": -1.88, "ωB97M-V": -1.86, "spread": "0.42 eV (22%)"}, "vibrations": "calculated", "desorption": {"log10_prefactor_per_second_at_400_C": 18.1, "log10_rate_constant_per_second": {"r²SCAN+rVV10": [0.8, 4.7, 7.1], "rev-vdW-DF2": [4.8, 7.8, 9.7], "optB88-vdW": [3.0, 6.4, 8.5], "HSE06-D3(BJ)": [5.0, 7.4], "ωB97M-V": [1.4, 7.5]}}}, "fastest_reaction_by_r²SCAN+rVV10_at_400_C": {"equation": "O–H* + MoO₂Cl₂ → O–MoO₂Cl* + HCl", "doubts": ["Some of these results are doubtful; see the notes after them."], "sort": "exchange of its Cl with the face's O–H", "lengths_at_its_top_Å": {"O–H, parting": 1.37, "H–Cl, forming": 1.44, "Mo–O, forming": 1.89}, "reaction_energy_with_the_by_product_in_the_gas_eV": {"r²SCAN+rVV10": -1.02, "rev-vdW-DF2": -0.77, "optB88-vdW": -0.89, "HSE06-D3(BJ)": -1.1, "ωB97M-V": -1.01, "spread": "0.33 eV (32%)"}, "the_same_with_the_product_settled_to_a_lower_form_which_the_rates_do_not_use_eV": {"r²SCAN+rVV10": -1.22, "rev-vdW-DF2": -0.93, "optB88-vdW": -1.05, "HSE06-D3(BJ)": -1.31, "ωB97M-V": -1.21, "spread": "0.38 eV (31%)"}, "desorption_barrier_of_the_by_product_eV": {"r²SCAN+rVV10": 0.36, "rev-vdW-DF2": 0.33, "optB88-vdW": 0.36, "HSE06-D3(BJ)": 0.38, "ωB97M-V": 0.28, "spread": "0.10 eV (28%)"}, "vibrations": "calculated", "log10_prefactor_per_second_at_400_C": 12.4, "notes_on_the_results": {"doubts": ["An approximate top stands in for its transition state, so its rate is rough.", "Its top is a saddle that a separate search of ours found, and wasn't converged again here."]}}, "other_reactions": [{"equation": "MoO₂Cl₂ → MoO₂Cl* + Cl*", "doubts": ["Some of these results are doubtful; see the notes after them."], "r²SCAN+rVV10": {"reaction_energy_eV": -1.87}, "notes_on_the_results": {"doubts": ["At 400 °C its product mostly falls back.", "One of its bonds parts where no saddle was located, so its saddle is that of another stage.", "Its saddle is very loose, or another motion's."]}}, {"equation": "O–H* + MoO₂Cl₂ → O–MoOCl₂(OH)*", "doubts": ["Some of these results are doubtful; see the notes after them."], "r²SCAN+rVV10": {"reaction_energy_eV": -1.96}, "notes_on_the_results": {"doubts": ["At 400 °C its product mostly falls back.", "Its reaction energy is that of a lower form of the product, to which no way was calculated."]}}], "notes_on_the_results": {"doubts": ["D3's coefficients for Mo switch near these structures, by a step of about 0.09 eV for each such atom, so HSE06-D3(BJ)'s values are less sure."]}}}, "inhibitor_on_the_clean_surfaces": {"TiN(100)": {"cell": "1.16 nm², 104 atoms before the gas, 3×3 k-points and 510 eV", "whole_molecule": {"held_by": "1 bond between its N and the face's Ti", "shortest_distances_Å": {"its N to the face's Ti": 2.37}, "bader_charge_of_the_bound_molecule_e": -0.05, "binding_energy_eV": {"r²SCAN+rVV10": -1.35, "rev-vdW-DF2": -1.16, "optB88-vdW": -1.31, "spread": "0.19 eV (14%)"}, "vibrations": "calculated", "desorption": {"log10_prefactor_per_second_at_400_C": 17.4, "log10_rate_constant_per_second": {"r²SCAN+rVV10": [5.7, 8.3, 9.9], "rev-vdW-DF2": [7.5, 9.7, 11.1], "optB88-vdW": [6.0, 8.6, 10.2], "spread": [1.8, 1.4, 1.2]}}}, "fastest_reaction_by_r²SCAN+rVV10_at_400_C": {"equation": "aniline → NHPh* + H*, by N–H scission, with the H going to the face's N", "doubts": ["Some of these results are doubtful; see the notes after them."], "sort": "scission of its N–H bond at the face's N", "lengths_at_its_top_Å": {"N–H, parting": 1.37, "H–N, forming": 1.25}, "bader_charge_of_the_gas's_atoms_at_its_end_e": -0.31, "reaction_energy_eV": {"r²SCAN+rVV10": -0.71, "rev-vdW-DF2": -0.42, "optB88-vdW": -0.57, "spread": "0.29 eV (41%)"}, "vibrations": "calculated and estimated", "log10_prefactor_per_second_at_400_C": 12.8, "notes_on_the_results": {"doubts": ["By r²SCAN+rVV10 at 400 °C its H could return within a second, so its rate holds only if that H is carried off."]}}, "other_reactions": [{"equation": "aniline → C₆H₆N* + H*, by C–H scission, on the face's metal atoms", "doubts": ["Some of these results are doubtful; see the notes after them."], "r²SCAN+rVV10": {"reaction_energy_eV": -0.55}, "notes_on_the_results": {"doubts": ["Its reaction energy is that of a lower form of the product, to which no way was calculated."]}}, {"equation": "aniline → C₆H₆N* + H*, by C–H scission, with the H going to the face's N", "r²SCAN+rVV10": {"reaction_energy_eV": -0.03}, "notes_on_the_results": {"doubts": ["At 400 °C its product mostly falls back."]}}]}, "HfO₂": {"cell": "1.19 nm², 105 atoms before the gas, 1×1 k-points and 540 eV", "whole_molecule": {"held_by": "1 bond between its N and the face's Hf and 1 hydrogen bond between its H and the face's O", "shortest_distances_Å": {"its N to the face's Hf": 2.45, "its H to the face's O": 1.93}, "bader_charge_of_the_bound_molecule_e": 0.05, "binding_energy_eV": {"r²SCAN+rVV10": -1.4, "rev-vdW-DF2": -1.18, "optB88-vdW": -1.42, "HSE06-D3(BJ)": -1.54, "ωB97M-V": -1.5, "spread": "0.36 eV (26%)"}, "vibrations": "calculated", "desorption": {"log10_prefactor_per_second_at_400_C": 18.1, "log10_rate_constant_per_second": {"r²SCAN+rVV10": [6.0, 8.7, 10.4], "rev-vdW-DF2": [8.1, 10.3, 11.7], "optB88-vdW": [5.8, 8.6, 10.3], "HSE06-D3(BJ)": [4.7, 7.7, 9.6], "ωB97M-V": [8.0, 9.8]}}}, "fastest_reaction_by_r²SCAN+rVV10_at_400_C": {"equation": "OH* + aniline → NHPh* + H₂O", "sort": "condensation of its N–H with the face's O–H group", "lengths_at_its_top_Å": {"N–H, parting": 1.44, "H–O, forming": 1.11, "Hf–N, forming": 2.28}, "reaction_energy_with_the_by_product_in_the_gas_eV": {"r²SCAN+rVV10": 0.28, "rev-vdW-DF2": 0.39, "optB88-vdW": 0.29, "HSE06-D3(BJ)": 0.1, "ωB97M-V": 0.25, "spread": "0.29 eV (104%)"}, "desorption_barrier_of_the_by_product_eV": {"r²SCAN+rVV10": 0.63, "rev-vdW-DF2": 0.58, "optB88-vdW": 0.65, "HSE06-D3(BJ)": 0.58, "ωB97M-V": 0.6, "spread": "0.07 eV (11%)"}, "vibrations": "calculated", "log10_prefactor_per_second_at_400_C": 13.3}, "other_reactions": [{"equation": "aniline → aniline*, which only swaps a proton with the face", "doubts": ["Some of these results are doubtful; see the notes after them."], "r²SCAN+rVV10": {"reaction_energy_eV": -1.37}, "notes_on_the_results": {"doubts": ["At 400 °C its product mostly falls back.", "Its saddle is very loose, or another motion's.", "Bonds other than its own changed too, and the energies include that.", "Its product is the whole molecule again, so its energy is no scission's, and its rate is only that of the swap."]}}]}}, "inhibitor_layers": {"TiN(100)": {"form": "a layer of C₆H₆N from aniline, held by N–Ti bonds (aniline → C₆H₆N* + ½ H₂)", "doubts": ["Some of these results are doubtful; see the notes after them."], "molecules_in_the_cell": 8, "height_Å": 6.5, "bonds_to_the_face": {"N–Ti": {"for_each_molecule": 1.0, "mean_Å": 1.97}}, "share_of_the_face_hidden_from_above": 0.92, "widest_opening_from_above_Å": 0.9, "widest_opening_with_one_missing_Å": 2.0, "energy_of_adding_the_first_eV": {"r²SCAN+rVV10": -1.27, "rev-vdW-DF2": -0.99, "optB88-vdW": -1.19, "spread": "0.28 eV (22%)"}, "loss_by_H₂": {"equation": "C₆H₆N* + H₂ → aniline + H*", "note": "In r²SCAN+rVV10 its top is crossed far faster than this, and the rate is set by the escape of what leaves.", "reaction_energy_with_the_by_product_adsorbed_eV": {"r²SCAN+rVV10": -0.02, "rev-vdW-DF2": 0.06, "optB88-vdW": 0.09, "spread": "0.11 eV"}, "reaction_energy_with_the_by_product_in_the_gas_eV": {"r²SCAN+rVV10": 1.66, "rev-vdW-DF2": 1.6, "optB88-vdW": 1.86, "spread": "0.26 eV (16%)"}, "vibrations": "calculated", "log10_rate_per_molecule_per_second": {"r²SCAN+rVV10": [-7.4, -1.6], "rev-vdW-DF2": [-6.9, -3.4, -1.2], "optB88-vdW": [-9.4, -5.4, -2.8]}}, "notes_on_the_results": {"doubts": ["The program warned of the cell with 4 molecules (density in vacuum).", "The program warned of the cell with 5 molecules (density in vacuum).", "The program warned of the cell with 6 molecules (density in vacuum).", "The program warned of the cell with 7 molecules (density in vacuum).", "The program warned of the cell with 8 molecules (density in vacuum).", "The program warned of the cell with 9 molecules (density in vacuum).", "The program warned of the layer with a hole (density in vacuum)."]}}, "HfO₂": {"form": "a layer of C₆H₆N from aniline, held by N–Hf bonds, in place of some of the face's OH (aniline + OH* → C₆H₆N* + H₂O)", "molecules_in_the_cell": 5, "molecules_per_nm2": 4.2, "height_Å": 4.2, "bonds_to_the_face": {"N–Hf": {"for_each_molecule": 1.6, "mean_Å": 2.26}}, "share_of_the_face_hidden_from_above": 0.95, "widest_opening_from_above_Å": 1.2, "widest_opening_with_one_missing_Å": 2.3, "face's_protons_left_in_the_cell": {"O–H": 3}, "energy_of_adding_the_first_eV": {"r²SCAN+rVV10": 0.23, "rev-vdW-DF2": 0.34, "optB88-vdW": 0.24, "HSE06-D3(BJ)": 0.04, "ωB97M-V": 0.19, "spread": "0.30 eV (130%)"}, "loss_by_heat": {"equation": "C₆H₆N* + H* → aniline", "doubts": ["Some of these results are doubtful; see the notes after them."], "reaction_energy_with_the_by_product_in_the_gas_eV": {"r²SCAN+rVV10": 1.11, "rev-vdW-DF2": 0.84, "optB88-vdW": 1.06, "HSE06-D3(BJ)": 1.26, "ωB97M-V": 1.13, "spread": "0.42 eV (38%)"}, "vibrations": "calculated and estimated", "log10_rate_per_molecule_per_second": {"r²SCAN+rVV10": [4.8, 7.6, 9.0], "rev-vdW-DF2": [6.7, 8.4, 9.4], "optB88-vdW": [4.2, 7.2, 9.0], "HSE06-D3(BJ)": [6.8, 8.6], "ωB97M-V": [6.9, 8.7]}, "notes_on_the_results": {"doubts": ["A stretch of its way has no located saddle, and a higher one may lie there.", "Its top has no imaginary vibration among the atoms that were moved, so it's very flat, or needs more of the face to move.", "The layer is crowded, in that its weakest molecule gains 0.5 eV less than a lone one in r²SCAN+rVV10. Any one molecule's loss can relieve that, so a fast loss may only thin the layer."]}}, "loss_by_H₂": {"equation": "C₆H₆N* + H₂ → aniline + H*", "doubts": ["Some of these results are doubtful; see the notes after them."], "reaction_energy_with_the_by_product_in_the_gas_eV": {"r²SCAN+rVV10": 1.56, "rev-vdW-DF2": 1.39, "optB88-vdW": 1.67, "HSE06-D3(BJ)": 1.59, "ωB97M-V": 1.56, "spread": "0.28 eV (18%)"}, "vibrations": "calculated", "log10_rate_per_molecule_per_second": {"r²SCAN+rVV10": [-6.9, -3.0], "rev-vdW-DF2": [-6.7, -3.0], "optB88-vdW": [-7.7, -4.7, -3.2], "HSE06-D3(BJ)": [-6.9, -4.2, -2.8], "ωB97M-V": [-7.1, -4.7, -3.2]}, "notes_on_the_results": {"doubts": ["A path with a saddle 0.15 eV lower was passed over, for its poorer product or its other stages.", "The layer is crowded, in that its weakest molecule gains 0.5 eV less than a lone one in r²SCAN+rVV10. Any one molecule's loss can relieve that, so a fast loss may only thin the layer."]}}, "notes_on_the_results": {"doubts": ["At 200 °C, with the inhibitor at 100 Pa and what it gives off at 0.1 Pa, this layer's free energy is about 1.2 eV a cell above that of the clean face, by r²SCAN+rVV10 and a lone molecule's thermal terms. So it would fill only with more of the inhibitor, or less of that gas."]}}}, "precursor_on_a_full_layer": {"TiN(100)": {"cell": "1.78 nm², with 264 atoms in the slab and its layer, 2×2 k-points and a cutoff of 540 eV", "not_searched": ["The products of scission of its Mo–Cl bond didn't keep their bonds as DFT relaxed them."], "whole_molecule": {"held_by": "no bond or hydrogen bond, going by distances", "shortest_distances_Å": {"its O to an inhibitor's H": 2.52}, "height_of_its_Mo_above_the_undisturbed_layer's_highest_heavy_atom_Å": 3.2, "bader_charge_of_the_bound_molecule_e": -0.28, "binding_energy_eV": {"r²SCAN+rVV10": -0.41, "rev-vdW-DF2": -0.35, "optB88-vdW": -0.48, "spread": "0.13 eV (32%)"}, "vibrations": "estimated", "desorption": {"log10_rate_constant_per_second": {"r²SCAN+rVV10": ["at once", "at once", "at once"], "rev-vdW-DF2": ["at once", "at once", "at once"], "optB88-vdW": ["at once", "at once", "at once"]}}}, "notes_on_the_results": {"doubts": ["The whole precursor binds more strongly once it has entered between the inhibitors, which is listed as a reaction."]}}, "HfO₂": {"note": "These take the layer as given, though r²SCAN+rVV10 doesn't show it to stay at 250 or 400 or 550 °C.", "cell": "1.19 nm², with 160 atoms in the slab and its layer, 1×1 k-points and a cutoff of 540 eV", "doubts": ["Some of these results are doubtful; see the notes after them."], "not_searched": ["The clean face's reaction O–H* + MoO₂Cl₂ → O–MoOCl₂(OH)* wasn't searched here."], "whole_molecule": {"held_by": "hydrogen bonding of its O to an inhibitor's H", "shortest_distances_Å": {"its O to an inhibitor's H": 2.2}, "height_of_its_Mo_above_the_undisturbed_layer's_highest_heavy_atom_Å": -0.7, "bader_charge_of_the_bound_molecule_e": -0.09, "binding_energy_eV": {"r²SCAN+rVV10": -0.51, "rev-vdW-DF2": -0.35, "optB88-vdW": -0.58, "HSE06-D3(BJ)": -0.58, "spread": "0.23 eV (45%)"}, "vibrations": "estimated", "desorption": {"log10_rate_constant_per_second": {"r²SCAN+rVV10": [12.8, "at once", "at once"], "rev-vdW-DF2": ["at once", "at once", "at once"], "optB88-vdW": [12.2, "at once", "at once"], "HSE06-D3(BJ)": [12.2, "at once", "at once"]}}}, "fastest_reaction_by_r²SCAN+rVV10_at_400_C": {"doubts": ["Some of these results are doubtful; see the notes after them."], "sort": "exchange of its Cl with the face's O–H", "lengths_at_its_top_Å": {"O–H, parting": 1.41, "H–Cl, forming": 1.42, "Mo–O, forming": 1.82}, "reaction_energy_with_the_by_product_in_the_gas_eV": {"r²SCAN+rVV10": 0.06, "rev-vdW-DF2": 0.25, "optB88-vdW": 0.05, "HSE06-D3(BJ)": 0.14, "spread": "0.20 eV"}, "vibrations": "calculated and from the clean face and estimated", "log10_prefactor_per_second_at_400_C": 10.7, "notes_on_the_results": {"doubts": ["Its saddle wasn't followed down to the reactants and the products.", "In the learned potential its products didn't keep the equation's bonds while they lay together on the surface, so only their energy apart is given.", "Other bonds changed too, or an inhibitor was pushed up, and the energies include that."]}}, "other_reactions": [{"doubts": ["Some of these results are doubtful; see the notes after them."], "notes_on_the_results": {"doubts": ["At 400 °C its product mostly falls back.", "Its saddle wasn't followed down to the reactants and the products."]}}, {"doubts": ["Some of these results are doubtful; see the notes after them."], "r²SCAN+rVV10": {"reaction_energy_with_the_by_product_in_the_gas_eV": -0.16}, "notes_on_the_results": {"doubts": ["Its saddle wasn't followed down to the reactants and the products.", "Its saddle is so flat that the precursor's and the reacting atoms' vibrations show no unstable mode, so it may be only a shoulder.", "Other bonds changed too, or an inhibitor was pushed up, and the energies include that."]}}], "notes_on_the_results": {"doubts": ["D3's coefficients for Mo switch near these structures, by a step of about 0.15 eV for each such atom, so HSE06-D3(BJ)'s values are less sure."]}}}, "precursor_on_a_layer_with_one_molecule_missing": {"TiN(100)": {"cell": "1.78 nm², with 251 atoms in the slab and its layer, 2×2 k-points and a cutoff of 540 eV", "not_searched": ["No further reaction was searched, since in the learned potential the precursor reacts freely with the face itself."], "whole_molecule": {"held_by": "bonding of its O to the face's Ti, bonding of its Mo to the face's N, bonding of its Cl to the face's Ti, bonding of its Mo to an inhibitor's N, hydrogen bonding of its Cl to an inhibitor's H and hydrogen bonding of its O to an inhibitor's H", "shortest_distances_Å": {"its Mo to the face's N": 2.1, "its O to the face's Ti": 1.85}, "bader_charge_of_the_bound_molecule_e": -1.25, "binding_energy_eV": {"r²SCAN+rVV10": -3.96, "rev-vdW-DF2": -3.45, "optB88-vdW": -3.73, "spread": "0.51 eV (13%)"}, "vibrations": "estimated", "desorption": {"log10_prefactor_per_second_at_400_C": 19.1, "log10_rate_constant_per_second": {"r²SCAN+rVV10": [-18.4, -10.0, -4.7], "rev-vdW-DF2": [-13.5, -6.2, -1.6], "optB88-vdW": [-16.1, -8.3, -3.3], "spread": [4.9]}}}, "fastest_reaction_by_r²SCAN+rVV10_at_400_C": {"equation": "MoO₂Cl₂ → MoO₂Cl* + Cl*", "doubts": ["Some of these results are doubtful; see the notes after them."], "sort": "scission of its Mo–Cl bond", "lengths_at_its_top_Å": {"Mo–Cl, parting": 4.0}, "reaction_energy_eV": {"r²SCAN+rVV10": -3.22, "rev-vdW-DF2": -2.74, "optB88-vdW": -3.03, "spread": "0.48 eV (15%)"}, "vibrations": "from the clean face and estimated", "log10_prefactor_per_second_at_400_C": 13.2, "notes_on_the_results": {"doubts": ["By r²SCAN+rVV10 at 400 °C its product mostly falls back, so its rate rests on the assumed further step, and would be higher if that is quicker."]}}}, "HfO₂": {"note": "These take the layer as given, though r²SCAN+rVV10 doesn't show it to stay at 250 or 400 or 550 °C.", "cell": "1.19 nm², with 149 atoms in the slab and its layer, 1×1 k-points and a cutoff of 540 eV", "doubts": ["Some of these results are doubtful; see the notes after them."], "not_searched": ["The clean face's reaction O–H* + MoO₂Cl₂ → O–MoOCl₂(OH)* wasn't searched here.", "The products of scission of its Mo–Cl bond were only the bound precursor, with a bridging ligand."], "whole_molecule": {"held_by": "bonding of its Mo to the face's O, bonding of its O to the face's Hf and bonding of its Cl to the face's Hf", "shortest_distances_Å": {"its Mo to the face's O": 2.04, "its O to the face's Hf": 2.38}, "height_of_its_Mo_above_the_undisturbed_layer's_highest_heavy_atom_Å": -4.0, "bader_charge_of_the_bound_molecule_e": -0.22, "binding_energy_eV": {"r²SCAN+rVV10": -1.29, "rev-vdW-DF2": -0.87, "optB88-vdW": -1.14, "HSE06-D3(BJ)": -1.29, "spread": "0.42 eV (33%)"}, "vibrations": "estimated", "desorption": {"log10_prefactor_per_second_at_400_C": 18.3, "log10_rate_constant_per_second": {"r²SCAN+rVV10": [6.0, 8.7, 10.5], "rev-vdW-DF2": [10.0, 11.9, 13.0], "optB88-vdW": [7.4, 9.8, 11.4], "HSE06-D3(BJ)": [6.0, 8.8, 10.5], "spread": [4.0, 3.2, 2.5]}}}, "fastest_reaction_by_r²SCAN+rVV10_at_400_C": {"doubts": ["Some of these results are doubtful; see the notes after them."], "sort": "exchange of its Cl with the face's O–H", "lengths_at_its_top_Å": {"O–H, parting": 1.4, "H–Cl, forming": 1.44, "Mo–O, forming": 1.89}, "reaction_energy_with_the_by_product_in_the_gas_eV": {"r²SCAN+rVV10": -0.41, "rev-vdW-DF2": -0.22, "optB88-vdW": -0.4, "HSE06-D3(BJ)": -0.64, "spread": "0.42 eV (102%)"}, "vibrations": "calculated and from the clean face and estimated", "log10_prefactor_per_second_at_400_C": 13.2, "notes_on_the_results": {"doubts": ["Its own way in had a hump, which isn't counted, since in the learned potential another pose gets to the face more easily. No path between the two was searched.", "In DFT its products didn't keep the equation's bonds while they lay together on the surface, so only their energy apart is given.", "Other bonds changed too, or an inhibitor was pushed up, and the energies include that."]}}, "notes_on_the_results": {"doubts": ["Other bonds changed too, or an inhibitor was pushed up, and the energies include that.", "D3's coefficients for Mo switch near these structures, by a step of about 0.14 eV for each such atom, so HSE06-D3(BJ)'s values are less sure."]}}}, "comparison": {"about": "These are calculated steps on ideal slabs, and no forecast of whether or where a film grows, even where the methods agree. A rule that we built on such steps called 22 of 50 published cases of selective deposition rightly (44%), where always saying “no selectivity” gets 25. What follows comes from the same states as the rates above. The precursor's uptake is how often an empty site gains it for at least a second. Where the bound molecule stays that long, every collision is assumed to count, less any that a calculated saddle before that state turns back. Otherwise it's the collisions times the chance of its likeliest reaction that leaves its central atom there. It has a range where a product can fall back or carry that atom off, or where the whole molecule, if it ignored its neighbours, would fill most sites but leaves within a second, as the further step that uses that state up takes a second or no time. Where r²SCAN+rVV10 has a by-product leave within that second, its calculated exit is the further step, and gives no range. By our own criterion the inhibitor stays where a lone molecule takes the layer's form within 100 s at 100 Pa, and then can't return to the gas within a second. A form that loses an H to a metal, or an acidic one to a bare metallic nitride's N or a metal's adsorbed O (whose hop to the metal is assumed), stays instead unless it's over 0.2 eV uphill in free energy, with that H adsorbed or gone as H₂ at 0.1 Pa, and always where we lack the H's energy. The layer is then taken to be complete, unless heat removes one of its molecules, or takes one over the top of a scission on a metal (other than a β hydrogen's), within a second, which may only thin it, and the precursor then has no rate. Nor has it where a form that wouldn't last crosses such a top, or loses one of two fragments other than H, sooner than it returns to the gas. Otherwise, where no form stays the surface is taken to be clean, though a few molecules may still break there, and where only another form does, whose layer wasn't calculated, the precursor has no rate. A layer is full by our own cut-off on what a further molecule gains, and a missing molecule's site is as it was before the inhibitor came. Further bonds, cross-links and reactions of a molecule's leftover ligands are left out, and only a few sorts of loss were searched. A form that has given off a by-product is assumed not to return, though on a hydroxylated oxide it might, by taking a neighbouring OH's proton.", "the_inhibitor's_fate": {"TiN(100)": {"note": "These leave out its decomposition, which has no calculated rate.", "r²SCAN+rVV10": ["stays unless it decomposes", "stays unless it decomposes", "stays unless it decomposes"], "rev-vdW-DF2": ["stays unless it decomposes", "stays unless it decomposes", "stays but may not fill its layer"], "optB88-vdW": ["stays unless it decomposes", "stays unless it decomposes", "stays unless it decomposes"]}, "HfO₂": {"r²SCAN+rVV10": ["thins or decomposes", "thins or decomposes", "thins or decomposes"], "rev-vdW-DF2": ["thins or decomposes", "thins or decomposes", "thins or decomposes"], "optB88-vdW": ["thins or decomposes", "thins or decomposes", "thins or decomposes"], "HSE06-D3(BJ)": ["thins or decomposes", "thins or decomposes", "thins or decomposes"], "ωB97M-V": ["thins or decomposes", "thins or decomposes", "thins or decomposes"]}}, "log10_of_the_precursor's_uptake_on_TiN(100)_over_that_on_HfO₂": {"without the inhibitor": {"r²SCAN+rVV10": [0.0, 0.0, 0.0], "rev-vdW-DF2": [0.0, 0.0, 0.1], "optB88-vdW": [0.0, 0.0, 0.0], "spread": [0.0, 0.0, 0.1]}}, "at_400_C": {"the inhibitor": "By r²SCAN+rVV10, on TiN(100) the inhibitor stays unless it decomposes, and on HfO₂ it thins or decomposes. On TiN(100) the layer's form lasts only if the H that it loses is carried off. On TiN(100) no rate is given for the layer's loss by heat. On HfO₂ heat removes a better-held molecule of the layer in very roughly 10^-8 s (C₆H₆N* + H* → aniline, +1.1 eV). What that leaves can differ from the calculated gap.", "without the inhibitor": "By r²SCAN+rVV10, on TiN(100) the precursor binds by 4.9 eV and stays, and is assumed to be taken up at every collision, which is an upper limit, as any barrier on its way in is left out. On HfO₂ the precursor is taken up by reacting (O–H* + MoO₂Cl₂ → O–MoO₂Cl* + HCl), at very roughly 10^4 s⁻¹. On HfO₂ the top is approximate, so the rate is rough. Its calculated uptake is within tenfold on the two by all 3 methods. It's over 1 s⁻¹ on both by all 3 methods."}}}